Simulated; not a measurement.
{"formula": "SrOsO5", "space_group": "Cc", "property": "relaxed structure and formation energy", "method": {"name": "r²SCAN", "program": "dft", "known_error": "On oxides and halides in our tests, it missed measured formation enthalpies by 0.07 eV per atom and volumes by 1% on average. Its competing phases and elements may have used any of our builds. Put on one zero, their energies agreed within 0.13 meV per atom in nine of ten, but about one magnetic run in fifty ended in another state."}, "notes": ["A learned potential took the relaxation's first steps, and DFT finished it. No distortion of lower symmetry was looked for, except any that an order of spins or orbitals brings, so the crystal may be unstable against one.", "The values with spin–orbit coupling rest on a further run, with no atom moved. All the others leave it out.", "The hull is built from a list of measured and predicted phases of these elements, in the same method. Most of those were relaxed by a learned potential and then loosely by DFT, which in a few left the potential's cell as it was.", "In our tests the cohesive energies of 22 transition metals missed by 0.4 eV per atom on average, and a compound carries its elements' errors in proportion.", "A label such as O1 counts that element's sites, in the structure's order.", "The formation energy is relative to fcc Sr (ferromagnetic in r²SCAN, unlike the real metal; the moments lower that metal by about 8 meV per Sr atom), hcp Os and O₂ molecules.", "The gap in r²SCAN is typically 20 to 30% too narrow, by our tests."], "structure": {"cell": {"a": 6.154, "b": 8.93, "c": 7.471, "beta": 100.1}, "sites": [["Sr", "4a", 0, 0.1173, 0], ["Os", "4a", 0.0036, 0.484, 0.2166], ["O", "4a", 0.0026, 0.404, 0.0005], ["O", "4a", 0.1037, 0.3268, 0.354], ["O", "4a", 0.2264, 0.0607, 0.7497], ["O", "4a", 0.2815, 0.4412, 0.7656], ["O", "4a", 0.4072, 0.1683, 0.1547]], "relaxed_in": "r²SCAN", "before_relaxation": {"source": "a calculated one from the Alexandria database", "space_group": "Cc", "cell": {"a": 6.183, "b": 9.272, "c": 7.601, "beta": 100.1}, "sites": [["Sr", "4a", 0, 0.1176, 0], ["Os", "4a", 0.0031, 0.4806, 0.2152], ["O", "4a", 0.0015, 0.4, 0.0013], ["O", "4a", 0.1039, 0.3292, 0.3566], ["O", "4a", 0.2234, 0.0613, 0.7499], ["O", "4a", 0.2845, 0.4469, 0.7641], ["O", "4a", 0.4074, 0.1605, 0.1511]]}}, "values": {"formation_energy_eV_per_atom": -1.666, "energy_above_hull_meV_per_atom": 45, "cohesive_energy_eV_per_atom": 5.11, "band_gap_eV": 1.83, "gap_is_direct": false, "least_direct_gap_eV": 1.99, "density_g_per_cm3": 5.88, "volume_Å3_per_atom": 14.43, "magnetic_order": "none", "formation_energy_with_spin_orbit_eV_per_atom": -1.665, "band_gap_with_spin_orbit_eV": 1.76, "least_direct_gap_with_spin_orbit_eV": 1.86, "dimensions_of_bonding": 3, "is_polar": true, "nearest_neighbours_Å": {"Os–O": 1.76, "Sr–O": 2.54}, "neighbours": {"Sr": "9 O (7 at 2.54 to 2.65 and 2 at 3.18 to 3.21 Å) [2 more O at 3.61 to 3.63 Å]", "Os": "6 O (5 at 1.76 to 1.81 and 1 at 2.35 Å)", "O1": "2 Os at 1.76 and 2.35 Å and 1 Sr at 2.56 Å", "O2 and O5": "1 Os at 1.78 Å and 2 Sr (1 at 2.54 to 2.61 and 1 at 3.18 to 3.21 Å)", "O3 and O4": "1 Os at 1.81 Å and 2 Sr at 2.55 to 2.65 Å"}, "shortest_distances_of_other_pairs_Å": {"Sr–Os": 3.45, "Os–Os": 3.75}, "lowest_mixture_of_other_formulas": [{"formula": "Sr2OsO6", "space_group": "P-3", "share_of_atoms": 0.643, "formation_energy_eV_per_atom": -2.091, "structure_is_by_analogy": true}, {"formula": "OsO4", "space_group": "C2/c", "share_of_atoms": 0.357, "formation_energy_eV_per_atom": -1.023, "structure_is_from": "the Materials Project"}], "energy_above_that_mixture_meV_per_atom": 43}, "notes_on_the_results": {"notes": ["Through its 9 O, Sr shares edges with 4 Sr and 4 Os, and corners with 2 Os. Through its 6 O, Os shares edges with 4 Sr, and corners with 2 Sr and 2 Os (Os–O–Os 131°).", "The crystal lies 45 meV per atom above another structure of this formula, one from our own calculations in space group Pbcm. That structure has a formation energy of −1.712 eV per atom and 12.8 Å³ per atom, and is listed with 28 atoms in its primitive cell. On its own mesh of k-points, that structure's gap is 1.1 eV in r²SCAN.", "No moments survive from a start with parallel spins.", "The band gap is indirect, from the zone-boundary point k = (0.5, 0.5, 0) to Γ. The least direct gap lies at a point near k = (0.5, 0.46, −0.22). Here k is in the reciprocal axes of the conventional cell."]}, "run_times": {"relaxation_and_ground_state": ["The learned potential PET-MAD, first guess at the structure, which DFT may not use (14 atoms): 13 s on 4 vCPUs (Intel Xeon).", "r²SCAN single point, 2 runs (14 atoms): 14 s (30 k-points) and 29 s (60 k-points, spin-polarised) on 4 vCPUs (Intel Xeon).", "r²SCAN single point (14 atoms, 216 k-points): 13 s on 16 vCPUs (Intel Xeon).", "r²SCAN relaxation (14 atoms, 60 k-points, 8 steps): 17 s on 16 vCPUs (Intel Xeon).", "r²SCAN single point with band energies (14 atoms, 45 k-points, bands at 105 k-points): 20 s on 16 vCPUs (Intel Xeon).", "r²SCAN single point with band energies, 2 runs (14 atoms, 45 k-points): 37 s (bands at 30 k-points) and 48 s (bands at 51 k-points) on 4 vCPUs (Intel Xeon).", "r²SCAN+SOC single point with band energies (14 atoms, 30 k-points, bands at 13 k-points): 16 s on 16 vCPUs (Intel Xeon).", "Together these used 27 vCPU-minutes."]}}